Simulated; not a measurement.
{"formula": "Li2MgSiSe4", "space_group": "Pmn2_1", "property": "spin–orbit splittings at the band edges", "method": {"name": "r²SCAN with spin–orbit coupling", "program": "dft", "known_error": "In our tests on 11 semiconductors with no atom heavier than tellurium, r²SCAN's split-off energies were typically 5% under the measured ones (in Carrier and Wei, arXiv:cond-mat/0403409), while its gaps are usually too narrow, and its spin splittings have had only one test against measurement (Sakano et al., arXiv:1205.3005)."}, "notes": ["The bands, and so the gap, were made self-consistent with spin–orbit coupling, with no atom moved.", "Coordinates of k are in the reciprocal axes of the conventional cell.", "The remaining notes are on the crystal's structure and ground state.", "The gap in r²SCAN is typically 20 to 30% too narrow, by our tests."], "values": {"r²SCAN_gap_without_the_coupling_eV": 3.0, "r²SCAN_gap_with_the_coupling_eV": 2.99, "valence_top_at": "near k = (0, 0.08, 0)", "conduction_bottom_at": "Γ", "valence_spin_splitting_meV": 8, "valence_spin_splitting_coefficient_α_eV_Å": 0.15, "conduction_spin_splitting_meV": 0, "conduction_spin_splitting_coefficient_α_eV_Å": 0.07}, "structure": {"cell": {"a": 7.969, "b": 7.171, "c": 6.613}, "sites": [["Li", "4b", 0.2445, 0.1715, 0], ["Mg", "2a", 0, 0.3557, 0.495], ["Si", "2a", 0, 0.6724, 1.0002], ["Se", "2a", 0, 0.373, 0.8878], ["Se", "2a", 0, 0.6841, 0.3444], ["Se", "4b", 0.2311, 0.8287, 0.8854]], "relaxed_in": "r²SCAN", "starting_structure": "a calculated one from the Alexandria database"}, "ground_state": {"method": "r²SCAN", "program": "dft", "energy_above_hull_meV_per_atom": 0, "magnetic_order": "none"}, "notes_on_the_results": {"notes": ["Without the coupling, neither edge is a threefold level that lies clear of the other bands, so no split-off energy is given.", "Spins at the valence edge: the band's two branches lie 7.9 meV apart. The edge lies 0.073 Å⁻¹ from Γ, where time reversal makes them meet, and 6.1 meV higher than the band there. Near Γ they part by 2αk, with a linear coefficient α of 0.15 eV Å along [0 1 0], 0.08 along [1 0 0], and next to nothing at right angles to both. The spins keep mostly to one axis, along [1 0 0]. Their component along it makes up 93% of their squared length, with each direction of k weighted by its splitting squared. But the spin–orbit field that splits the branches keeps less to one axis than the spins do, since they follow it more fully along some axes than along others. The field's share, which is the largest α² over the sum of α² along α's three principal axes, is 80%, and counts as the overall share. Rashba's pattern makes up 24% of the spins' squared length, with the same weights.", "Spins at the conduction edge: the band's two branches lie within 1 meV of each other. Near Γ they part by 2αk, with a linear coefficient α of 0.07 eV Å along [1 0 0] and next to nothing across it. The spins keep mostly to one axis, along [0 1 0]. Their component along it makes up 99% of their squared length, with each direction of k weighted by its splitting squared. Rashba's pattern makes up 38% of the spins' squared length, with the same weights."]}, "run_times": {"this_property": ["r²SCAN+SOC single point with band energies (16 atoms, 36 k-points, with a search for the band edges over many further k-points): 1.8 min on 16 vCPUs (Intel Xeon)."]}}